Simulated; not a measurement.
{"formula": "AgGaSnS4", "space_group": "I-4", "property": "piezoelectric response", "method": {"name": "r²SCAN+rVV10, from the Berry phases and stresses of strained cells, the Born charges and the vibrations at Γ, at 0 K, with the response to a field in r²SCAN", "program": "dft", "known_error": "In our tests of r²SCAN on three crystals like wurtzite, d₃₃ was 2 to 20% from the measured one, and a soft crystal's coefficients, or those whose electrons' and atoms' parts largely cancel, can be much further off."}, "notes": ["The coefficients are the independent ones of one domain, in Voigt's notation, with x along a and y in the plane of a and b. e is for a held strain, and d for a free crystal. Both change sign in the inverted crystal.", "The values leave out spin–orbit coupling.", "The remaining notes are on the crystal's structure and ground state.", "r²SCAN+rVV10 puts Cu's and Ag's filled d levels too high, so such a compound's gap is typically 0.6 to 1.1 eV too narrow, and can close."], "values": {"largest_longitudinal_e_C_per_m2": 0.3, "largest_longitudinal_d_pC_per_N": 6.4, "largest_shear_d_pC_per_N": 13.4, "size_of_hydrostatic_d_pC_per_N": 0.0, "largest_longitudinal_g_mV_m_per_N": 76.9, "largest_thickness_coupling_k2_percent": 1.6, "largest_shear_thickness_coupling_k2_percent": 3.6, "largest_clamped_film_e31f_C_per_m2": 0.29, "largest_harvesting_figure_GPa": 1.1, "e_C_per_m2": {"e14": -0.26, "e15": -0.03, "e31": 0.05, "e36": -0.27}, "d_pC_per_N": {"d14": -10.2, "d15": -1.3, "d31": 1.8, "d36": -12.9}, "elastic_constants_GPa": {"C11": 52.0, "C12": 23.2, "C13": 35.6, "C33": 53.8, "C44": 25.2, "C66": 20.6, "C16": -0.2}}, "structure": {"cell": {"a": 5.702, "c": 10.171}, "sites": [["Ag", "2a", 0, 0, 0], ["Ga", "2c", 0, 0.5, 0.25], ["Sn", "2b", 0, 0, 0.5], ["S", "8g", 0.2381, 0.2434, 0.3591]], "relaxed_in": "r²SCAN+rVV10", "starting_structure": "a calculated one, made by putting other elements into a structure from the Materials Project or the Crystallography Open Database and relaxing it with the learned potential PET-OMat"}, "ground_state": {"method": "r²SCAN+rVV10", "program": "dft", "energy_above_hull_meV_per_atom": 37, "magnetic_order": "none"}, "notes_on_the_results": {"notes": ["The longitudinal e is largest in size along (x, y, z) = (0.58, 0.58, 0.58), at −0.30 C/m². Of that, +0.54 comes from the electrons with the atoms held, and −0.84 from the atoms' shifts, to which the vibration at 324 cm⁻¹ (64% S, 21% Ga and 14% Sn, by kinetic energy) gives −0.42.", "A plate's most nearly longitudinal thickness vibration has a coupling k² of up to 1.6%, with the plate's normal along (x, y, z) = (0.60, 0.60, 0.53). Along it, the static permittivity with the cell held is 9.0, and the stiffness against stretching is 69 GPa. A shear thickness vibration's k² is up to 3.6%, with the normal along (x, y, z) = (0.73, 0.00, 0.68). Its motion is along (x, y, z) = (−0.01, 1.00, 0.01), with an e of 0.26 C/m² in size and a stiffness at zero field of 22.8 GPa. The static permittivity along that normal is 9.2.", "In a film that its substrate holds in the plane, the transverse coefficient e₃₁,f, which is the charge on its faces for a stretch in the plane, is up to 0.29 C/m² in size, with the film's normal along (x, y, z) = (0.55, 0.63, 0.54). With that normal, e₃₁,f is +0.29 C/m² for a stretch along (x, y, z) = (0.78, −0.15, −0.61), against +0.20 for one across that. Of the +0.29, −0.42 comes from the electrons with the atoms held, and +0.71 from the atoms' shifts, to which the vibration at 324 cm⁻¹ (64% S, 21% Ga and 14% Sn, by kinetic energy) gives +0.40. The harvesting figure e₃₁,f²/ε is up to 1.1 GPa, with the normal along (x, y, z) = (0.55, 0.64, 0.54), where the film's relative permittivity is 9.2.", "In size, the largest longitudinal d is 6.4 pC/N, along (x, y, z) = (0.58, 0.58, 0.58). The largest voltage coefficient g of a plate with electrodes on its faces, which is d over the free crystal's permittivity, both along its normal, is 76.9 mV m/N, along (x, y, z) = (0.58, 0.58, 0.57). The largest shear coefficient of any cut is 13.4 pC/N in size, with the field along c, and the shear in the plane normal to the field. The crystal isn't polar, so an equal pressure on all sides gives no polarisation."]}, "run_times": {"this_property": ["r²SCAN+rVV10 finite-difference Γ-point phonons with their ground state (7 atoms, 5×5×5 k-mesh): 74 s on 16 vCPUs (Intel Xeon).", "r²SCAN DFPT permittivity and Born charges with their ground state (7 atoms, 5×5×5 k-mesh, further k-points of its own for the field's response): 26 s on 4 vCPUs (AMD EPYC 9R45).", "r²SCAN+rVV10 single point with Berry-phase polarisation, 3 runs (7 atoms, 6×6×6 k-mesh): 16 to 24 s each on 4 vCPUs (Intel Xeon), summing to 64 s.", "r²SCAN+rVV10 single point with Berry-phase polarisation, 2 runs (7 atoms, 6×6×6 k-mesh): 16 to 22 s each on 16 vCPUs (Intel Xeon).", "Together these used 36 vCPU-minutes."]}}